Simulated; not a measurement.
{"formula": "Cu3MoO5(SO4)", "space_group": "Pnma", "property": "effective masses", "method": {"name": "r²SCAN without spin–orbit coupling or phonons, as the bare bands' conductivity masses, averaged over each edge's carriers at 300 K", "program": "The DFT code and BoltzTraP2 26.3.1"}, "notes": ["A carrier's mass is the harmonic mean over directions.", "The distance to the next band is the least at one k-point, among the states within 0.1 eV of the edge.", "The moments are held in their order, which a real crystal may have lost at 300 K. Another order, even of nearly the same energy, can halve or double a heavy mass.", "Values are capped at 50 mₑ. A heavier mass is only rough, and the interpolation's noise can make it far too light.", "Coordinates of k are in the reciprocal axes of the conventional cell.", "The remaining notes are on the crystal's structure and ground state.", "r²SCAN can choose the wrong magnetic order, or give one to a crystal that really has none."], "caution": "Some of these results are doubtful; see the notes after them.", "values": {"electron_mass_mₑ": 10, "electron_masses_by_direction_mₑ": {"along c": 5.5, "along b": 14, "along a": 29}, "electron_density_of_states_mass_mₑ": 7.4, "effective_density_of_conduction_states_at_300_K_per_cm3": 5e+20, "conduction_bottom_at": "zone-boundary point k = (0.5, 0, 0)", "distance_to_the_next_conduction_band_of_its_spin_eV": 0.0, "hole_mass_mₑ": 3.1, "hole_masses_by_direction_mₑ": {"along b": 1.1, "along c": 42, "along a": "over 50"}, "hole_density_of_states_mass_mₑ": 6.3, "effective_density_of_valence_states_at_300_K_per_cm3": 4e+20, "valence_top_at": "zone-boundary point k = (0, 0.5, 0.5)", "distance_to_the_next_valence_band_of_its_spin_eV": 0.0}, "structure": {"cell": {"a": 7.428, "b": 6.835, "c": 13.394}, "sites": [["Cu", "4a", 0, 0, 0], ["Cu", "4c", 0.155, 0.25, 0.167], ["Cu", "4c", 0.3307, 0.25, 0.9516], ["Mo", "4c", 0.2427, 0.25, 0.6974], ["S", "4c", 0.1741, 0.25, 0.4092], ["O", "4c", 0.037, 0.25, 0.6324], ["O", "4c", 0.1046, 0.25, 0.0265], ["O", "4c", 0.1928, 0.25, 0.8246], ["O", "4c", 0.2378, 0.25, 0.3051], ["O", "4c", 0.4753, 0.25, 0.0848], ["O", "8d", 0.1353, 0.5329, 0.1659], ["O", "8d", 0.2451, 0.0744, 0.4612]], "relaxed_in": "r²SCAN", "starting_structure": "a calculated one from the Materials Project"}, "ground_state": {"method": "r²SCAN", "program": "dft", "energy_above_hull_meV_per_atom": 0, "magnetic_order": "antiferromagnetic"}, "notes_on_the_results": {"notes": ["Holes, whose edge lies at the zone-boundary point k = (0, 0.5, 0.5): 1.08 mₑ along b, 42.4 along c and 82 along a, with a harmonic mean of 3.13. Their density-of-states mass, with all bands and valleys, is 6.32 mₑ. At the edge's own wavevector, the next band of its spin lies 0.04 eV lower. Among the states within 0.1 eV of the edge, that vertical distance falls to zero.", "The gap of these bands, 1.05 eV, is well under HSE06's, 3.56, but HSE06 can overstate the gaps of such compounds, so either may be the nearer.", "The remaining notes are on the crystal's structure and ground state.", "In its magnetic order, a distortion shifts atoms by up to 0.01 Å, which is averaged out in the structure that is given.", "Without a U, the gap in r²SCAN of a compound with moments on an open d shell can be several times too narrow."], "on_the_method": {"known_error": "We have no test on magnets or on bands as narrow as its electrons' and holes', whose masses depend strongly on the functional, and whose real carriers often hop as small polarons."}}, "run_times": {"this_property": ["r²SCAN single point with band energies, 8 runs (56 atoms, 72 k-points, spin-polarised): from 2.9 min (bands at 28 k-points) to 11 min (bands at 160 k-points) on 16 vCPUs (Intel Xeon), summing to 65 min.", "BoltzTraP2, band interpolation and Boltzmann transport (56 atoms, 26 bands, 432 irreducible k-points): 8 s on 4 vCPUs (AMD EPYC).", "Together these used 17 vCPU-hours."]}}